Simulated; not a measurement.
{"formula": "Cr2GaC", "space_group": "R3m", "property": "Bader charges", "method": {"name": "r²SCAN, with Bader's analysis of the density", "program": "our DFT code", "known_error": "In our tests on over 100 crystals, our DFT code's and VASP's mean charges of an element differed by 0.01 e in the median, and by about 0.3 e at most, in perchlorates, where our DFT code's match a calculation with all the electrons."}, "notes": ["Sites are numbered by element in the order of the structure's list, and are given only where an element's atoms differ by 0.05 e or more.", "A Bader charge is not an oxidation state: in a salt it's usually smaller, and in an alloy it also counts how the atoms share the space.", "Our own script averages the atoms' charges, and gives any maximum of the density on a bond between two like atoms of a non-metal or metalloid to those atoms.", "Electrons between the atoms, as in an electride, count as an atom's unless the density has a maximum there.", "The remaining notes are on the crystal's structure and ground state.", "r²SCAN puts the magnetic metals Cr, Fe and Co too low in energy beside many of their compounds, so one that has been made can seem unstable, most of all where that element is among its competing phases.", "A non-collinear magnetic order, of which none was calculated, may be lower.", "r²SCAN can give a metal moments that are too large, or that the real one lacks, and can choose the wrong order."], "caution": "The crystal's structure or ground state is in some doubt; see the notes after the results.", "values": {"mean_charges_e": {"Cr": 0.93, "Ga": -0.34, "C": -1.53}, "charges_of_unlike_sites_e": {"Cr1": 0.97, "Cr2": 0.9}, "mean_basin_volumes_Å3": {"Cr": 9.9, "Ga": 16.1, "C": 9.7}}, "structure": {"cell": {"a": 2.866, "c": 19.238}, "sites": [["Cr", "3a", 0, 0, 0], ["Cr", "3a", 0, 0, 0.2167], ["Ga", "3a", 0, 0, 0.4415], ["C", "3a", 0, 0, 0.6086]], "relaxed_in": "r²SCAN", "starting_structure": "a calculated one from the Alexandria database"}, "ground_state": {"method": "r²SCAN", "program": "our DFT code", "energy_above_hull_meV_per_atom": 31, "magnetic_order": "antiferromagnetic"}, "notes_on_the_results": {"notes": ["The remaining notes are on the crystal's structure and ground state.", "The crystal lies 31 meV per atom above another structure of this formula, one from the Materials Project in space group P6_3/mmc.", "In its magnetic order, a distortion strains the crystal by up to 0.7% and shifts atoms by up to 0.04 Å, which is averaged out in the structure that is given."]}, "run_times": {"this_property": ["Our DFT code, r²SCAN single point with Bader charges (16 atoms, 1,568 k-points, spin-polarised): 7.0 min on 16 vCPUs (AMD EPYC)."]}}